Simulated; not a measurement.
{"material": "amorphous Si₇₂Mg₂₈ oxynitride with 40% N", "nominal_atomic_percent": {"Mg": 11.51, "N": 23.56, "O": 35.34, "Si": 29.59}, "how_its_cells_were_made": "The learned potential PET-MAD-S 1.6 cooled 6 melts of about 102 atoms (starting temperature 3700 to 4200 K) at 82 to 92 K/ps, with its pressure corrected to DFT's, to 45% of their starting temperature, and then to 300 K in a few ps. VASP, in r²SCAN+rVV10 without spin, then relaxed each glass's atoms and volume at 0 K. Springs kept the hot anions from pairing. So fast a quench leaves more disorder than a real glass has, and the composition may really crystallise or unmix.", "cells": 6, "density": {"method": "The volume that VASP's r²SCAN+rVV10 gave after the learned potential's quench.", "known_error": "It was 4% from the measured density (root mean square) in 45 oxide glasses and dense films.", "g_per_cm3": 2.82}, "thermal_conductivity": {"method": "Calculated by the harmonic theory of Allen and Feldman, in r²SCAN+rVV10 without spin, by our plane-wave PAW DFT code. That relaxed each cell's atoms again at its volume, to 0.003 eV/Å, and found its force constants by perturbation theory, at 500 eV and Γ. They were interpolated to 4×4×4 wavevectors, with the long-ranged forces of the Born charges. A mode's diffusivity sums its couplings to the others by the heat flux, and we gave that sum's delta function a Gaussian's standard deviation of 1.5 to 1.6 meV, which is four spacings of the lower half of the modes. The modes have Bose–Einstein statistics, and the structure is frozen at every temperature. Anharmonicity, the long free paths of sound waves, any electrons' heat and a film's interfaces are left out.", "known_error": "It usually reads low, and it failed its check on films. For about 55 bulk oxide glasses at room temperature, it gave a median 0.8 of the measured value, and 0.65 to 1.1 for eight in ten. About a quarter of those were measured as diffusivities, which we multiplied by our own heat capacities. For 19 oxide and nitride films the median was 0.8 too, but that range was 0.5 to 1.6, and it predicted the changes between one laboratory's films no better than assuming none. In–Zn and In–Ga–Zn oxides read 0.45 to 0.75, and no oxide of Hf or Zr could be checked. Other temperatures are nearly unchecked, and the cold values can be much lower still, as Si₃N₄'s was at 100 K.", "numerical_tests": "In tests on three to fourteen oxide cells each, other k-points, a higher cutoff or HSE06 moved the value at 300 K by under 2%. Twice the atoms moved Al₂O₃'s by 2%, and SiO₂'s by −1 ± 8%. VASP's force constants, with our own sum, agreed within 3% in two cells.", "at_300_k_w_per_m_k": 1.16, "its_standard_error_over_the_cells": 0.02, "by_cell_at_300_k_w_per_m_k": {"1": 1.19, "2": 1.19, "3": 1.2, "4": 1.12, "5": 1.09, "6": 1.18}, "thermal_diffusivity_at_300_k_mm2_per_s": 0.545, "by_temperature_w_per_m_k": {"100 K": 0.497, "150 K": 0.75, "200 K": 0.933, "250 K": 1.06, "300 K": 1.16, "400 K": 1.29, "500 K": 1.37, "600 K": 1.42}}, "minimum_thermal_conductivity": {"method": "Cahill and Pohl's formula, for comparison, with the speeds of sound from Voigt's averages of VASP's r²SCAN+rVV10 elastic constants. For those a learned potential proposed how the ions follow a strain.", "known_error": "For about 75 oxides and nitrides, the value at 300 K was a median 1.0 times the measured one, and 0.7 to 1.6 for eight in ten. Such cells' Young's moduli average about a fifth under the measured ones, so the speeds are probably a tenth low.", "longitudinal_and_transverse_speeds_km_per_s": [7.72, 4.41], "at_300_k_w_per_m_k": 1.4, "at_high_temperature_w_per_m_k": 1.8}, "thermodynamics": {"method": "Our harmonic sums over the same r²SCAN+rVV10 modes of our DFT code, at constant volume.", "known_error": "They weren't checked against measurements. They leave out anharmonicity, expansion, the glass transition and the configurational entropy.", "heat_capacity_j_per_g_k": {"100 K": 0.233, "150 K": 0.397, "200 K": 0.539, "250 K": 0.657, "300 K": 0.755, "400 K": 0.899, "500 K": 0.993, "600 K": 1.06}, "vibrational_entropy_at_300_k_j_per_k_and_mole_of_atoms": 13.0, "zero_point_energy_mev_per_atom": 99.9}, "vibrations": {"method": "Our sums over the same harmonic r²SCAN+rVV10 modes and Allen–Feldman diffusivities of our DFT code, with the cells pooled. A participation ratio is 1 where all atoms share a mode's energy equally.", "known_error": "They weren't checked against measurements. In four cells of various glasses, VASP's wavenumbers agreed within about 5 cm⁻¹ (root mean square). So small a cell describes the lowest band poorly, and overstates a localised mode's participation ratio.", "columns": ["per cent of the modes", "their mean diffusivity in mm²/s", "per cent of the conductivity at 300 K", "their mean participation ratio at Γ", "per cent of the infrared intensity at Γ, by the Born charges of every cell"], "by_wavenumber_per_cm": {"0 to 100": [2.9, 1.194, 10.5, 0.29, 0.3], "100 to 200": [11.1, 0.762, 24.4, 0.41, 1.8], "200 to 300": [13.6, 0.66, 24.0, 0.43, 2.8], "300 to 400": [13.8, 0.545, 18.1, 0.48, 5.1], "400 to 500": [12.2, 0.425, 10.8, 0.47, 8.4], "500 to 600": [8.7, 0.327, 5.0, 0.4, 6.8], "600 to 700": [6.7, 0.252, 2.4, 0.3, 6.4], "700 to 800": [6.7, 0.216, 1.6, 0.27, 9.8], "800 to 900": [6.4, 0.192, 1.1, 0.2, 16.7], "900 to 1000": [7.1, 0.186, 0.9, 0.18, 20.4], "1000 to 1100": [6.8, 0.237, 0.8, 0.18, 14.9], "1100 to 1200": [3.1, 0.211, 0.3, 0.1, 4.9], "1200 to 1300": [0.9, 0.126, 0.0, 0.03, 1.8]}}, "dielectric_response": {"method": "Perturbation theory in r²SCAN+rVV10 by our DFT code, on a shifted 2×2×2 mesh, with the ions' part from the harmonic modes at Γ. One soft mode can dominate that part in a cell, so these are medians over every cell.", "known_error": "These weren't themselves checked against measurements. In 356 oxide cells both constants were a median 2% above those of a method in VASP, whose static constant erred by about 25% against measured oxides. That one was 1.6 to 1.8 times too high for five of nine films with much La or Zr, and only 0.4 to 0.6 of the four highest measured constants, those of Nb₂O₅, SrTa₂O₆, LaLuO₃ and a bismuth borate.", "electronic_dielectric_constant": 3.08, "static_dielectric_constant": 8.03, "mean_born_charges_e": {"Mg": 2.08, "N": -2.18, "O": -1.86, "Si": 3.16}}, "run_times": ["r²SCAN+rVV10 relaxation, perturbation theory with a field and Allen–Feldman sums in our DFT code, 6 runs (100 to 103 atoms): 325 to 572 s each on 16 vCPUs (AMD EPYC)."]}